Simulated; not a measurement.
{"formula": "Ti6Ga2Al", "space_group": "P-62m", "property": "Bader charges", "method": {"name": "r²SCAN, with Bader's analysis of the density", "program": "our DFT code", "known_error": "In our tests on over 100 crystals, our DFT code's and VASP's mean charges of an element differed by 0.01 e in the median, and by about 0.3 e at most, in perchlorates, where our DFT code's match a calculation with all the electrons."}, "notes": ["Sites are numbered by element in the order of the structure's list, and are given only where an element's atoms differ by 0.05 e or more.", "A Bader charge is not an oxidation state: in a salt it's usually smaller, and in an alloy it also counts how the atoms share the space.", "Our own script averages the atoms' charges, and gives any maximum of the density on a bond between two like atoms of a non-metal or metalloid to those atoms.", "Electrons between the atoms, as in an electride, count as an atom's unless the density has a maximum there."], "caution": "The crystal's structure or ground state is in some doubt; see the notes after the results.", "values": {"mean_charges_e": {"Ti": 0.85, "Ga": -1.68, "Al": -1.73}, "charges_of_unlike_sites_e": {"Ti1": 0.76, "Ti2": 0.94}, "mean_basin_volumes_Å3": {"Ti": 13.6, "Ga": 23.1, "Al": 23.0}}, "structure": {"cell": {"a": 7.357, "c": 3.218}, "sites": [["Ti", "3f", 0.2835, 0, 0], ["Ti", "3g", 0.614, 0, 0.5], ["Ga", "2c", "1/3", "2/3", 0], ["Al", "1b", 0, 0, 0.5]], "relaxed_in": "r²SCAN", "starting_structure": "a calculated one from the Alexandria database"}, "ground_state": {"method": "r²SCAN", "program": "our DFT code", "energy_above_hull_meV_per_atom": 85, "magnetic_order": "antiferromagnetic"}, "notes_on_the_results": {"notes": ["The remaining notes are on the crystal's structure and ground state.", "Only some starts reach its moments, and DFT often gives such a metal moments that the real one lacks, so this one's may not be real."]}, "run_times": {"this_property": ["Our DFT code, r²SCAN single point with Bader charges (18 atoms, 392 k-points, spin-polarised): 47 s on 16 vCPUs (AMD EPYC)."]}}